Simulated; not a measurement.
{"formula": "BaPd(PO4)2", "space_group": "C2/m", "property": "point defect", "of": {"defect": "Ba on Pd's site"}, "method": {"name": "HSE06 supercell at one k-point, with the atoms held where r²SCAN left them after a search in PBEsol, and corrected for its size", "program": "VASP 6.6.1, with our DFT code for the band gap and the permittivities, and pydefect 0.10.1 for the correction", "known_error": "This sort of defect wasn't checked systematically, but donors' levels deeper than 0.1 eV were 0.3 eV from measured ones on average, and anion vacancies' 0.5 eV; it binds localised holes less deeply than our study in r²SCAN, by up to 2 eV in the widest gaps."}, "notes": ["Charges from 0 to −2 were calculated, in a supercell of 96 atoms whose images lie 10.6 Å apart. There, at one mean-value k-point, away from Γ, VASP relaxed eleven defect structures with PBEsol, and then, with r²SCAN, the best at each charge that the defect held. A relaxation stops, often at its first step in the second functional, once it is predicted to gain under 4 meV more in the first or 8 meV in the second, and that gain is counted. One that runs out of steps may have up to 50 meV left. The size correction (after Kumagai and Oba) uses a static permittivity of 7.2 to 12.8 by axis.", "This Ba has no valence electron left to give once the defect's charge is −2, so at 0 the further holes are on the host's atoms. Only the nearest neighbours are listed, so longer bonds may be left out.", "The remaining notes are on the crystal's structure and ground state.", "In our tests on compounds of Rh, Ir, Pd, Pt or Au with oxygen or a halogen, the gap in r²SCAN was typically 30 to 50% narrower than HSE06's, which may itself be too wide."], "caution": "Some of these results are doubtful; see the notes after them.", "values": {"host_band_gap_eV": 2.6, "stable_charges": [0, -1, -2], "further_charges_may_be_stable": true, "transition_levels": [{"charges": "0/-1", "above_valence_band_eV": 1.35, "below_conduction_band_eV": 1.25}, {"charges": "-1/-2", "above_valence_band_eV": 1.36, "below_conduction_band_eV": 1.24}]}, "structure": {"cell": {"a": 7.972, "b": 5.216, "c": 7.779, "beta": 95.59}, "sites": [["Ba", "2a", 0, 0, 0], ["Pd", "2c", 0, 0, 0.5], ["P", "4i", 0.3747, 0, 0.6963], ["O", "4i", 0.2471, 0, 0.5371], ["O", "4i", 0.3152, 0, 0.8753], ["O", "8j", 0.0098, 0.2577, 0.3118]], "relaxed_in": "r²SCAN", "starting_structure": "a calculated one from the Open Quantum Materials Database"}, "ground_state": {"method": "r²SCAN", "program": "our DFT code", "energy_above_hull_meV_per_atom": 2, "magnetic_order": "none"}, "notes_on_the_results": {"notes": ["VASP then ran HSE06 on three of the defect's structures and on the perfect cell, with the atoms held. Those are the states that were stable in r²SCAN or might become so, and the hybrid hasn't tested any other charge. The valence-band top is the perfect cell's highest level, moved by r²SCAN's step from its k-point to the true top, and the gap of 2.6 eV is HSE06's by our DFT code.", "As the Fermi level rises through the gap, the defect's charge goes from 0 to −1, then −2. (0/−1) lies 1.35 eV above the valence-band top and 1.25 eV below the conduction-band bottom. (−1/−2) lies 1.36 eV above the valence-band top and 1.24 eV below the conduction-band bottom. No positive state was found to be stable in the gap.", "Counting from the valence-band top, the study from r²SCAN's energies, in the same gap, has (0/−1) unsettled at 1.21 eV; (−1/−2) at 1.45 eV. That study's energy at a charge of −1 isn't plain r²SCAN's, whose self-interaction tends to spread a carrier. The trapped hole's energy is taken from its orbital, as calculated in the same structure without that carrier.", "At a charge of −2, it has 7 O at 2.44 to 2.97 Å, where Pd had 6 O at 1.96 to 1.99 Å, and lies 0.7 Å off the site, and 2 O atoms have moved 1.3 Å away from the defect's site. At a charge of −1, with one unpaired electron and 78% of the atoms' spin on two O, it has 8 O at 2.41 to 2.90 Å, where Pd had 6 O at 1.96 to 1.99 Å, and lies 0.8 Å off the site, and 2 O atoms have moved 1.5 Å away from the defect's site. At a charge of 0, it has 9 O at 2.62 to 3.11 Å, where Pd had 6 O at 1.96 to 1.99 Å (of which 1 O is now 3.44 Å away), and lies 1.2 Å off the site, and 2 O atoms have moved 2.1 to 2.3 Å off their sites, and two O have formed a bond of 1.52 Å.", "At a charge of 0, HSE06 leaves a force of 1.1 eV/Å, net of any in the perfect cell, on an atom, so that state might gain up to some tenths of an eV by relaxing. With self-interaction taken out, the study in r²SCAN traps a hole 1.45 eV from the valence-band top, at a charge of −1. Methods can differ by half an eV or more on such a carrier, even on one structure.", "No run was made at a positive charge, since the search stops where PBEsol shows no level of the defect's own for more holes, so such a state isn't ruled out.", "The charge −1 is stable by only 0.01 eV, which is within this method's error, so it may not be stable at all. In such a compound of Pd, HSE06's gap may be too wide as well as too narrow, and the levels' depths err with it."]}, "run_times": {"this_property": ["Our DFT code, r²SCAN single point (12 atoms, 64 k-points): 9 s on 4 vCPUs (Intel Xeon).", "Our DFT code, HSE06 single point with band energies (12 atoms, 108 k-points, bands at 9 k-points): 4.3 min on 16 vCPUs (Intel Xeon).", "Our DFT code, r²SCAN single point with band energies (12 atoms, 108 k-points, bands at 4 k-points): 15 s on 4 vCPUs (Intel Xeon).", "Our DFT code, r²SCAN DFPT Γ-point phonons, permittivity and Born charges with their ground state (12 atoms, 96 k-points, further k-points of its own for the field's response): 31 s on 16 vCPUs (Intel Xeon).", "pydefect, finite-size charge corrections, 32 runs: 2 to 8 s each on 4 vCPUs, summing to 1.8 min.", "Its runs, timed or not, include those on the perfect crystal, and the semilocal search for the defect's structures."]}}